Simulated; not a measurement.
{"formula": "AgSbSO2F6", "space_group": "P2_1/c", "property": "surface energy and band edges", "of": {"face": "(1 0 -1)", "termination": "4 F, with F at 0.72 Å beneath it as cut"}, "method": {"name": "r²SCAN on a slab, with HSE06 for the band edges that are marked so", "program": "dft", "known_error": "In our tests on ten faces, ionisation energies were on average 0.4 eV off in HSE06 and 0.8 in r²SCAN, and up to 1.1 and 1.7 too low (MgO), and seven faces' affinities 0.3 and 0.4 eV off on average, and up to 0.9 and 1.2; the surface energy is untested."}, "notes": ["The band edges are the crystal's own, and leave out the face's states in the gap.", "The cut breaks 4.5 Ag–F (2.52 to 2.53 Å) bonds per nm², for the two new faces together.", "The slab is bare and stoichiometric. A learned potential (PET-OMat) chose its cut and starting positions, from which r²SCAN relaxed it, with its middle held. A reconstruction may have been missed.", "The remaining notes are on the crystal's structure and ground state.", "r²SCAN puts Cu's and Ag's filled d levels too high, so such a compound's gap is typically 1 to 2 eV too narrow, and can close.", "With spin–orbit coupling a gap in r²SCAN is usually too narrow, so it needn't be nearer the real one than the gap without."], "caution": "Some of these results are doubtful; see the notes after them.", "structure": {"cell": {"a": 7.535, "b": 8.099, "c": 13.231, "beta": 123.58}, "sites": [["Ag", "4e", 0.2068, 0.2426, 0.4666], ["Sb", "4e", 0.132, 0.7407, 0.3742], ["S", "4e", 0.5019, 0.575, 0.7259], ["O", "4e", 0.3639, 0.0459, 0.6449], ["O", "4e", 0.4174, 0.0707, 0.1508], ["F", "4e", 0.0789, 0.6925, 0.4958], ["F", "4e", 0.0698, 0.5344, 0.881], ["F", "4e", 0.1588, 0.2008, 0.2479], ["F", "4e", 0.1745, 0.714, 0.7481], ["F", "4e", 0.2005, 0.5146, 0.3747], ["F", "4e", 0.4245, 0.7188, 0.9928]], "relaxed_in": "r²SCAN", "starting_structure": "a calculated one from the Materials Project", "slab": {"atoms": 132, "thickness_A": 22.6, "surface_cell": {"a": 8.1, "b": 11.03, "gamma": 90.0}}}, "values": {"surface_energy_J_per_m2": 0.12, "ionisation_energy_eV": 7.55, "electron_affinity_eV": 4.87, "ionisation_energy_hse06_eV": 8.63, "electron_affinity_hse06_eV": 4.35, "gap_at_face_eV": 2.42, "empty_surface_states_below_conduction_bottom_eV": 0.26, "tensile_surface_stress_averaged_over_directions_N_per_m": 0.2, "outer_atoms_move_out_from_slab_middle_A": {"F": -0.08}}, "ground_state": {"method": "r²SCAN", "program": "dft", "energy_above_hull_meV_per_atom": 1, "magnetic_order": "none"}, "notes_on_the_results": {"notes": ["The face is weakly bound and r²SCAN lacks long-range dispersion forces, so its surface energy may be too low.", "The values leave out spin–orbit coupling, which takes the crystal's gap from 2.68 to 2.55 eV, and can move both band edges.", "The remaining notes are on the crystal's structure and ground state.", "The ground state's band edges weren't searched for again with spin–orbit coupling, so its gap with that may be too wide."]}, "run_times": {"this_property": ["The learned potential PET-OMat, first guess at the structure, which DFT may not use (44 atoms): 17 s on 4 vCPUs (AMD EPYC).", "The learned potential PET-OMat, screening and relaxations of candidate slabs, 5 runs: from 2.7 min (at most 128 atoms, 1 face) to 10 min (at most 128 atoms, 7 faces) on 16 vCPUs (AMD EPYC), summing to 30 min.", "r²SCAN relaxation in a fixed cell, 9 runs (cell with vacuum): from 1.7 min (44 atoms, 6 k-points, 17 steps) to 6.8 min (132 atoms, 4 k-points, 13 steps) on 16 vCPUs (Intel Xeon), summing to 31 min.", "r²SCAN single point, 15 runs: from 9 s (44 atoms, 18 k-points) to 2.7 min (132 atoms, 6 k-points, cell with vacuum) on 16 vCPUs (Intel Xeon), summing to 16 min.", "r²SCAN single point with band energies, 5 runs: from 8 s (44 atoms, 18 k-points, bands at 1 k-point) to 4.7 min (132 atoms, 6 k-points, bands at 17 k-points, cell with vacuum) on 16 vCPUs (Intel Xeon), summing to 16 min.", "r²SCAN single point with band energies (44 atoms, 12 k-points, bands at 1 k-point): 41 s on 4 vCPUs (Intel Xeon).", "HSE06 single point with band energies (44 atoms, 18 k-points, bands at 3 k-points): 64 s on 32 vCPUs (Intel Xeon).", "HSE06 single point, 3 runs (88 atoms, 4 k-points, cell with vacuum): 3.4 to 5.4 min each on 16 vCPUs (Intel Xeon), summing to 13 min.", "Together these used 29 vCPU-hours.", "These runs were for 5 cuts of its faces together."]}}